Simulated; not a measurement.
{"formula": "C10H16I2N4S2Zn", "space_group": "P-1", "property": "Bader charges", "method": {"name": "r²SCAN+rVV10, with Bader's analysis of the density", "program": "our DFT code", "known_error": "In our tests on over 100 crystals, our DFT code's and VASP's mean charges of an element differed by 0.01 e in the median, and by about 0.3 e at most, in perchlorates, where our DFT code's match a calculation with all the electrons."}, "notes": ["Sites are numbered by element in the order of the structure's list, and are given only where an element's atoms differ by 0.05 e or more.", "A Bader charge is not an oxidation state: in a salt it's usually smaller, and in an alloy it also counts how the atoms share the space.", "Our own script averages the atoms' charges, and gives any maximum of the density on a bond between two like atoms of a non-metal or metalloid to those atoms.", "The values leave out spin–orbit coupling.", "The remaining notes are on the crystal's structure and ground state.", "In a crystal of molecules, the gap in r²SCAN+rVV10 was typically 35 to 45% narrower than by G₀W₀ in our tests.", "With spin–orbit coupling a gap in r²SCAN+rVV10 is usually too narrow, so it needn't be nearer the real one than the gap without."], "caution": "The crystal's structure or ground state is in some doubt; see the notes after the results.", "values": {"mean_charges_e": {"N": -1.32, "H": 0.08, "Zn": 1.03, "C": 0.37, "S": 0.18, "I": -0.57}, "charges_of_unlike_sites_e": {"H1": 0.12, "H2": 0.11, "H3": 0.14, "H4": 0.13, "H5": 0.04, "H6": 0.07, "H7": 0.07, "H8": 0.06, "H9": 0.08, "H10": 0.08, "H11": 0.08, "H12": 0.08, "H13": 0.07, "H14": 0.08, "H15": 0.05, "H16": 0.04, "C1": 0.45, "C2": 0.45, "C3": 0.86, "C4": 0.86, "C5": 0.37, "C6": 0.38, "C7": -0.14, "C8": 0.3, "C9": 0.31, "C10": -0.13}, "mean_basin_volumes_Å3": {"N": 11.8, "H": 6.7, "Zn": 12.7, "C": 9.8, "S": 26.8, "I": 52.5}}, "structure": {"cell": {"a": 8.724, "b": 8.964, "c": 11.615, "alpha": 89.89, "beta": 87.77, "gamma": 70.38}, "sites": [["N", "2i", 0.0092, 0.1778, 0.1254], ["N", "2i", 0.0175, 0.3132, 0.3712], ["N", "2i", 0.2066, 0.3949, 0.4411], ["N", "2i", 0.2133, 0.0115, 0.0243], ["H", "2i", -0.009, 0.1745, 0.5161], ["H", "2i", 0.0755, 0.6515, 0.0064], ["H", "2i", 0.1806, 0.1375, 0.8648], ["H", "2i", 0.2289, 0.2788, 0.6038], ["H", "2i", 0.2931, 0.2591, 0.1328], ["H", "2i", 0.2858, 0.5836, 0.4005], ["H", "2i", 0.3285, 0.5055, 0.5419], ["H", "2i", 0.325, 0.0865, 0.321], ["H", "2i", 0.3605, 0.8596, 0.8993], ["H", "2i", 0.3358, 0.7682, 0.0321], ["H", "2i", 0.3295, 0.43, 0.0775], ["H", "2i", 0.4006, 0.8883, 0.37], ["H", "2i", 0.4104, 0.3528, 0.2114], ["H", "2i", 0.4443, 0.3998, 0.4197], ["H", "2i", 0.4581, 0.9323, 0.2294], ["H", "2i", 0.4648, 0.8838, 0.0234], ["Zn", "2i", 0.1396, 0.7167, 0.7403], ["C", "2i", 0.0117, 0.2366, 0.0168], ["C", "2i", 0.0514, 0.2511, 0.4787], ["C", "2i", 0.1143, 0.3988, 0.349], ["C", "2i", 0.1336, 0.0415, 0.1292], ["C", "2i", 0.1385, 0.1345, 0.953], ["C", "2i", 0.1696, 0.3005, 0.5227], ["C", "2i", 0.3083, 0.3711, 0.1557], ["C", "2i", 0.3242, 0.4762, 0.4514], ["C", "2i", 0.3524, 0.8724, -0.0072], ["C", "2i", 0.3599, 0.9625, 0.2951], ["S", "2i", 0.1207, 0.5024, 0.2238], ["S", "2i", 0.1842, 0.9176, 0.2471], ["I", "2i", 0.2909, 0.8912, 0.6451], ["I", "2i", 0.345, 0.4517, 0.8082]], "relaxed_in": "r²SCAN+rVV10", "starting_structure": "a measured one from the Crystallography Open Database"}, "ground_state": {"method": "r²SCAN+rVV10", "program": "our DFT code", "energy_above_hull_meV_per_atom": 206, "magnetic_order": "none"}, "notes_on_the_results": {"notes": ["The remaining notes are on the crystal's structure and ground state.", "Its volume ends 6% smaller than in the measured structure from which it began. The calculation leaves out thermal and zero-point expansion.", "The ground state's band edges weren't searched for again with spin–orbit coupling, so its gap with that may be too wide."]}, "run_times": {"this_property": ["Our DFT code, r²SCAN+rVV10 single point with Bader charges (70 atoms, 60 k-points): 33 s on 16 vCPUs (AMD EPYC)."]}}